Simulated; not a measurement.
{"material": "amorphous SiO₂/largely crystalline HfO₂ with an oxide layer of 75% Gd and 25% Ca", "family": "dipole layers between amorphous silica and largely crystalline hafnia", "design": {"dopant": "Gd", "codopant": "Ca", "share": 25}, "added_cations_1e14_per_cm2": {"Ca": 1.81, "Gd": 5.44}, "method": "Learned potentials made this structure. NEP89 quenched the two films, and PET-MAD relaxed them, and then, with every mass set to 25 u, melted the middle of the stack at 5000 K, held it at 3200 K for 4.5 ps, cooled it to 1400 K in 9 ps and then to 100 K, and relaxed it. r²SCAN in VASP at 420 eV (PAW, Γ point, dipole correction) then relaxed it for up to 12 steps, towards 0.12 eV/Å. Atoms tagged 0 stayed where the potentials put them, and those tagged 2 moved as one body. A threshold shift is the vacuum step of a blank, which is the same stack with a layer of HfO₂, less this stack's. The learned potential is poor for open 4f shells, so it melted Y in place of Gd, and only the DFT relaxation tells the two apart. There Gd is trivalent, with its 4f electrons held in the core, so their levels are left out of the gap. Our DFT code has no PAW file of Eu, Gd or Yb with 4f in the core, so VASP calculated these cells. The undoped ones are our DFT code's.", "check_against_measurements": "This method missed its check: for six elements, differences between mean shifts were 0.32 V off, where 0.25 was allowed and predicting no change gives 0.44. That supports a large change's direction, and not its size. The other quantities are unchecked. No measured shift was compared for Ca. Measured with Gd alone, in other stacks: about −0.35 V from a cap of unknown dose, though +0.11 V without the gate's silicon overlayer (Caraveo-Frescas et al., Applied Physics Letters, 2012).", "limits": "There is no silicon channel, gate metal or fixed charge, and the layer was put at the interface by hand. The potentials have no explicit long-range electrostatics. PET-MAD's energies favour large dipoles more than r²SCAN's do, so it probably exaggerates differences between layers. The slab's free faces can set its gap. The melt's height is fixed by an assumed volume for each oxide, which the added thickness mostly repeats.", "note": "This is one small glass. Its step scatters from glass to glass by 0.6 to 1.2 V, depending on the layer, so only the mean of many is a prediction. A state's shares are of its weight inside VASP's PAW spheres, and another division would give other shares.", "zero_of_the_shifts": "The blank only adds HfO₂ to HfO₂, which should shift nothing, yet its vacuum step lies 0.26 ± 0.05 V from that of the stack with no layer, for an unknown cause. So the zero of these shifts is unsure by about that much, and those from the blank were mostly more negative than the measured ones.", "threshold_shift_of_all_cells_V": {"mean": -0.67, "standard_error": 0.079, "cells": 127, "mean_from_the_stack_with_no_layer": -0.409}, "r2SCAN": {"vacuum_step_hafnia_less_silica_eV": 0.131, "slab_gap_eV": 4.042, "highest_filled_state_shares": {"O": 0.94, "Si": 0.0, "Hf": 0.06, "Gd": 0.0, "Ca": 0.0}, "lowest_empty_state_shares": {"O": 0.37, "Si": 0.2, "Hf": 0.03, "Gd": 0.4, "Ca": 0.0}, "threshold_shift_V": -1.631, "largest_force_left_eV_per_angstrom": 0.096, "dopants": {"Ca": {"effective_coordination_number": 5.23, "oxygen_bond_angstrom": 2.331, "share_of_its_oxygens_on_Si": 0.36, "share_of_its_oxygens_on_Hf": 0.73}, "Gd": {"effective_coordination_number": 4.98, "oxygen_bond_angstrom": 2.286, "share_of_its_oxygens_on_Si": 0.71, "share_of_its_oxygens_on_Hf": 0.43}}, "Si_O_Si_bridges": 39, "oxygens_on_one_Si": 18, "O_O_bonds": 0}, "structure_from_the_learned_potentials": {"cell_angstrom": [10.5, 10.5, 29.0], "elements": "O Si O O O O Si O O O Si O O O Si O O Si O Si O Si O O O Si O Si Si O Si Si O O O O Si O O O O O Si O O O O O Si Si Si Si O O O O O O O O Si O O Si Si Si O O Si O Si O O Hf O Hf Hf Hf Hf O Hf O Hf Hf O O Hf O Hf O Hf O Hf O O Hf O O O Hf O Hf O O O O O O O O O O Hf O O O O O O O O O O O Hf Hf Hf O Hf O O Hf O O O O Hf O Hf O Hf O O O O O O O Gd O Gd Gd Ca O O Gd O O O Gd Ca Gd O", "tags": "0101000010011010010001010111010000100011110111101101010110111110100100111122112212211212121122221111122122211221212221111222122111121211122221211111111111111111111", "positions_angstrom": [[2.121, 7.28, 5.184], [6.429, 8.916, 9.918], [10.264, 1.556, 7.919], [1.226, 6.711, 16.509], [2.691, 8.242, 7.674], [8.355, 8.876, 6.739], [4.831, 10.38, 6.068], [0.05, 10.174, 5.959], [6.822, 8.212, 14.259], [6.27, 8.581, 8.307], [0.687, 0.964, 6.696], [2.927, 8.695, 10.934], [1.24, 2.294, 9.98], [10.127, 7.461, 5.556], [2.184, 7.313, 11.187], [0.096, 8.623, 7.971], [5.405, 4.219, 6.334], [6.488, 5.936, 9.658], [1.073, 3.748, 7.524], [0.381, 2.865, 8.679], [3.674, 9.359, 5.49], [6.574, 3.444, 11.781], [3.021, 3.514, 5.661], [6.496, 4.733, 10.78], [0.8, 4.905, 5.201], [1.15, 5.672, 15.295], [7.139, 6.023, 15.703], [5.001, 2.859, 14.049], [0.868, 6.426, 5.768], [5.04, 3.406, 12.451], [1.425, 3.586, 5.949], [3.498, 0.993, 8.291], [4.831, 1.484, 5.594], [4.603, 10.494, 7.661], [7.702, 9.942, 10.287], [6.742, 6.724, 6.577], [9.913, 8.779, 6.509], [4.023, 2.496, 7.893], [3.352, 0.658, 9.884], [6.329, 7.364, 10.536], [1.0, 7.485, 12.357], [8.912, 2.214, 16.328], [6.857, 8.356, 6.821], [4.953, 6.005, 13.587], [0.485, 4.94, 11.929], [9.762, 3.828, 9.263], [7.938, 6.084, 9.025], [1.055, 6.288, 7.387], [3.96, 6.63, 14.676], [5.907, 5.078, 16.177], [1.317, 7.613, 8.277], [10.47, 6.213, 12.739], [0.813, 2.128, 5.546], [0.958, 4.115, 15.578], [2.126, 0.716, 7.438], [5.83, 1.499, 14.055], [2.514, 5.787, 14.35], [6.137, 9.443, 5.825], [6.915, 1.956, 11.184], [1.199, 7.12, 9.814], [3.738, 10.1, 11.089], [0.657, 10.349, 11.506], [3.007, 5.987, 11.381], [5.452, 5.758, 6.948], [8.079, 0.772, 11.247], [3.242, 7.932, 6.156], [4.287, 6.706, 6.341], [5.27, 9.701, 10.724], [4.372, 2.923, 6.35], [5.309, 5.519, 8.554], [0.558, 1.429, 11.248], [5.737, 3.815, 15.151], [0.767, 9.915, 20.207], [9.425, 3.68, 19.694], [2.531, 3.416, 21.794], [4.281, 4.83, 22.28], [4.279, 5.715, 18.551], [2.461, 3.203, 19.628], [4.281, 10.077, 22.294], [6.035, 5.942, 22.0], [6.102, 8.727, 19.425], [9.53, 3.412, 21.798], [0.781, 4.827, 22.28], [2.42, 8.865, 19.654], [2.725, 6.977, 19.059], [2.531, 0.69, 21.998], [7.744, 8.342, 16.097], [4.28, 8.703, 23.766], [0.256, 2.804, 16.898], [7.777, 3.455, 23.753], [2.313, 0.99, 14.231], [4.257, 9.702, 20.032], [9.532, 2.161, 23.382], [2.53, 8.664, 21.81], [4.277, 3.458, 23.751], [0.782, 10.076, 22.294], [9.507, 8.583, 15.342], [7.841, 4.656, 20.184], [0.73, 2.438, 18.829], [0.955, 5.927, 18.434], [1.197, 1.323, 15.924], [7.783, 4.828, 22.284], [0.78, 6.262, 23.811], [5.517, 6.908, 19.431], [4.282, 1.019, 23.811], [6.028, 3.418, 21.796], [6.028, 8.665, 21.811], [3.623, 1.833, 18.936], [5.344, 9.204, 17.636], [0.782, 1.018, 23.812], [0.784, 3.456, 23.751], [7.699, 9.911, 20.152], [2.531, 7.409, 23.39], [7.87, 8.288, 18.188], [7.786, 6.262, 23.814], [9.531, 0.685, 22.003], [6.033, 0.69, 22.0], [0.226, 7.726, 18.871], [2.495, 4.538, 18.08], [3.661, 0.13, 12.633], [0.792, 4.754, 20.179], [9.532, 5.94, 21.996], [9.529, 8.661, 21.809], [4.281, 6.263, 23.81], [7.942, 0.938, 17.542], [7.78, 10.075, 22.296], [6.031, 2.166, 23.381], [8.33, 2.171, 19.086], [4.228, 0.366, 17.632], [9.668, 10.288, 17.842], [10.394, 6.096, 14.329], [2.532, 2.166, 23.38], [4.185, 4.468, 20.089], [2.53, 5.942, 21.995], [4.488, 6.013, 16.175], [6.024, 1.349, 17.875], [9.471, 9.14, 19.49], [7.781, 1.016, 23.816], [9.533, 7.408, 23.39], [0.781, 8.703, 23.766], [6.033, 7.411, 23.391], [7.293, 10.294, 15.898], [7.776, 8.702, 23.767], [2.447, 9.742, 17.871], [9.047, 6.741, 12.168], [7.574, 3.871, 12.972], [3.792, 0.451, 15.622], [3.388, 2.849, 14.201], [10.061, 9.25, 13.056], [8.335, 0.2, 12.759], [5.297, 9.828, 14.357], [9.732, 5.694, 9.986], [6.138, 3.064, 19.5], [1.314, 2.122, 12.582], [9.439, 1.626, 10.933], [2.598, 4.169, 12.485], [5.827, 4.579, 17.701], [1.186, 9.85, 14.288], [3.816, 8.199, 14.716], [0.776, 9.454, 16.431], [7.989, 1.926, 14.289], [7.051, 6.21, 13.405], [9.984, 4.6, 17.903]]}, "structure_after_r2SCAN": {"cell_angstrom": [10.5, 10.5, 29.0], "elements": "O Si O O O O Si O O O Si O O O Si O O Si O Si O Si O O O Si O Si Si O Si Si O O O O Si O O O O O Si O O O O O Si Si Si Si O O O O O O O O Si O O Si Si Si O O Si O Si O O Hf O Hf Hf Hf Hf O Hf O Hf Hf O O Hf O Hf O Hf O Hf O O Hf O O O Hf O Hf O O O O O O O O O O Hf O O O O O O O O O O O Hf Hf Hf O Hf O O Hf O O O O Hf O Hf O Hf O O O O O O O Gd O Gd Gd Ca O O Gd O O O Gd Ca Gd O", "tags": "0101000010011010010001010111010000100011110111101101010110111110100100111122112212211212121122221111122122211221212221111222122111121211122221211111111111111111111", "positions_angstrom": [[2.121, 7.28, 5.184], [6.464, 8.884, 9.901], [10.264, 1.556, 7.919], [1.204, 6.407, 16.113], [2.691, 8.242, 7.674], [8.355, 8.876, 6.739], [4.831, 10.38, 6.068], [0.05, 10.174, 5.959], [6.811, 8.028, 13.931], [6.27, 8.581, 8.307], [0.687, 0.964, 6.696], [3.065, 8.572, 10.814], [1.324, 2.325, 9.921], [10.127, 7.461, 5.556], [2.3, 7.205, 11.096], [0.096, 8.623, 7.971], [5.405, 4.219, 6.334], [6.513, 5.943, 9.602], [1.073, 3.748, 7.524], [0.381, 2.865, 8.679], [3.674, 9.359, 5.49], [6.666, 3.314, 11.532], [3.021, 3.514, 5.661], [6.624, 4.728, 10.684], [0.8, 4.905, 5.201], [1.119, 5.347, 14.92], [7.092, 5.866, 15.39], [5.021, 2.654, 13.714], [0.868, 6.426, 5.768], [5.112, 3.204, 12.12], [1.425, 3.586, 5.949], [3.498, 0.993, 8.291], [4.831, 1.484, 5.594], [4.603, 10.494, 7.661], [7.787, 9.846, 10.125], [6.742, 6.724, 6.577], [9.913, 8.779, 6.509], [4.023, 2.496, 7.893], [3.372, 0.618, 9.863], [6.369, 7.333, 10.534], [1.143, 7.324, 12.282], [8.872, 1.933, 16.095], [6.857, 8.356, 6.821], [4.955, 5.757, 13.254], [0.542, 4.857, 11.552], [9.68, 3.762, 9.189], [7.903, 6.157, 8.869], [1.055, 6.288, 7.387], [3.912, 6.377, 14.3], [5.88, 4.876, 15.819], [1.317, 7.613, 8.277], [10.536, 6.073, 12.452], [0.813, 2.128, 5.546], [0.927, 3.788, 15.174], [2.126, 0.716, 7.438], [5.831, 1.285, 13.742], [2.484, 5.502, 13.977], [6.137, 9.443, 5.825], [7.003, 1.885, 10.818], [1.236, 7.128, 9.783], [3.77, 10.016, 11.026], [0.712, 10.194, 11.163], [3.116, 5.863, 11.121], [5.452, 5.758, 6.948], [8.155, 0.717, 11.013], [3.242, 7.932, 6.156], [4.287, 6.706, 6.341], [5.342, 9.701, 10.714], [4.372, 2.923, 6.35], [5.309, 5.519, 8.554], [0.605, 1.287, 11.079], [5.792, 3.61, 14.794], [0.633, 9.66, 19.771], [9.282, 3.504, 19.267], [2.388, 3.204, 21.329], [4.139, 4.618, 21.815], [4.165, 5.456, 18.111], [2.336, 2.983, 19.228], [4.138, 9.865, 21.828], [5.893, 5.73, 21.535], [6.002, 8.461, 18.963], [9.387, 3.2, 21.333], [0.638, 4.616, 21.815], [2.256, 8.559, 19.232], [2.631, 6.694, 18.637], [2.388, 0.478, 21.532], [7.722, 8.096, 15.763], [4.137, 8.491, 23.3], [0.182, 2.587, 16.58], [7.634, 3.243, 23.288], [2.277, 0.867, 14.067], [4.138, 9.455, 19.519], [9.389, 1.949, 22.917], [2.388, 8.452, 21.345], [4.135, 3.246, 23.286], [0.639, 9.864, 21.828], [9.464, 8.28, 14.952], [7.71, 4.481, 19.742], [0.592, 2.221, 18.503], [0.88, 5.687, 18.01], [1.159, 1.081, 15.735], [7.64, 4.616, 21.818], [0.638, 6.05, 23.346], [5.383, 6.668, 18.963], [4.139, 0.807, 23.345], [5.885, 3.206, 21.331], [5.886, 8.453, 21.345], [3.521, 1.621, 18.584], [5.323, 8.942, 17.142], [0.639, 0.806, 23.347], [0.641, 3.244, 23.286], [7.585, 9.709, 19.658], [2.389, 7.197, 22.924], [7.811, 7.934, 17.848], [7.644, 6.05, 23.349], [9.388, 0.473, 21.537], [5.89, 0.478, 21.535], [0.221, 7.52, 18.438], [2.372, 4.267, 17.646], [3.608, 0.019, 12.544], [0.666, 4.559, 19.741], [9.39, 5.728, 21.531], [9.386, 8.449, 21.344], [4.138, 6.051, 23.344], [7.871, 0.659, 17.306], [7.637, 9.863, 21.83], [5.889, 1.954, 22.916], [8.206, 1.968, 18.76], [4.135, 0.09, 17.406], [9.551, 9.981, 17.501], [10.33, 5.763, 13.996], [2.389, 1.954, 22.914], [4.047, 4.248, 19.66], [2.387, 5.73, 21.53], [4.43, 5.766, 15.801], [5.941, 1.023, 17.587], [9.355, 8.817, 19.12], [7.639, 0.805, 23.35], [9.39, 7.196, 22.924], [0.639, 8.491, 23.3], [5.89, 7.199, 22.926], [7.316, 10.053, 15.605], [7.634, 8.49, 23.302], [2.394, 9.439, 17.49], [9.17, 6.72, 11.84], [7.663, 3.67, 12.736], [3.732, 0.303, 15.417], [3.414, 2.677, 13.869], [10.01, 9.071, 12.744], [8.393, 0.161, 12.521], [5.262, 9.636, 14.228], [9.78, 5.728, 9.681], [5.995, 2.812, 19.093], [1.265, 1.939, 12.445], [9.522, 1.531, 10.689], [2.625, 3.944, 12.087], [5.752, 4.338, 17.323], [1.108, 9.755, 13.976], [3.746, 7.944, 14.308], [0.691, 9.214, 16.103], [7.973, 1.773, 14.086], [7.062, 6.063, 13.035], [9.893, 4.385, 17.47]]}, "run_times": ["melt and quench of 2 cells with the learned potential PET-MAD, 64 runs (163 atoms): 2,271 to 5,568 s each on 4 vCPUs (AMD EPYC, Intel Xeon).", "r²SCAN relaxation in VASP, 127 runs (163 atoms): 936 to 10,244 s each on 16 vCPUs (AMD EPYC, Intel Xeon).", "HSE06 single point in VASP, 4 runs (163 atoms): 1,462 to 2,427 s each on 16 vCPUs (AMD EPYC, Intel Xeon)."]}